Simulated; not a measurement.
{"formula": "Ti2GeC", "space_group": "P6_3/mmc", "property": "the elastic constants, and the bulk, shear and Young's moduli", "method": {"name": "small strains, starting from the crystal as relaxed in rev-vdW-DF2", "program": "VASP 6.6.1", "run_in": "rev-vdW-DF2", "as_run": ["VASP strained the relaxed crystal, in rev-vdW-DF2."], "in_general": "The cell is strained slightly along each independent direction, its atoms are relaxed, and the elastic constants are read from the stresses, in the ground state's own method and magnetic order. The moduli are Hill's means for a dense polycrystal at 0 K. They say how a perfect crystal gives at first, and nothing of when it yields or breaks. Our DFT code, VASP or ABINIT gives the forces and stresses, and our own scripts fit the constants to them. Outside our DFT code they also relax the atoms, and they correct VASP's stress for its cutoff."}, "notes": ["VASP strained the relaxed crystal, in rev-vdW-DF2."], "structure": {"cell": {"a": 3.078, "c": 12.908}, "sites": [["Ti", "4f", "1/3", "2/3", 0.5894], ["Ge", "2c", "1/3", "2/3", 0.25], ["C", "2a", 0, 0, 0]], "relaxed_in": "rev-vdW-DF2", "starting_structure": "a calculated one from the Materials Project"}, "values": {"bulk_modulus_in_GPa": 161, "shear_modulus_in_GPa": 110, "Young's_modulus_in_GPa": 269}, "notes_on_the_results": {"notes": ["Elastic constants in GPa (atoms relaxed under strains of about 2%, x along a and y in the plane of a and b): C₁₁ = 293, C₁₂ = 80.3, C₁₃ = 102, C₃₃ = 299, C₄₄ = 122.", "A polycrystal, by Hill's mean: bulk modulus 161 GPa, shear modulus 110 GPa, Young's modulus 269 GPa, Poisson's ratio 0.22."]}, "run_times": {"this_calculation": ["The learned potential PET-OMat, finite-difference Hessian to precondition DFT's relaxation, 4 runs (8 atoms): 9 to 11 s each on 4 vCPUs (AMD EPYC), summing to 38 s.", "VASP, rev-vdW-DF2 relaxation in a fixed cell for the elastic constants, 4 runs (8 atoms, 2,904 k-points, 3 steps): 8.3 to 56 min each on 16 vCPUs (AMD EPYC), summing to 2.2 h.", "Together these used 35 vCPU-hours."]}}